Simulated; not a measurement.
{"formula": "Rb3Pr2HoTe6", "space_group": "C2/m", "property": "orbital make-up of the electronic states", "method": {"name": "r²SCAN+rVV10, with Löwdin's projections of the states", "program": "our DFT code", "known_error": "In our tests on 61 crystals, our DFT code and VASP agreed within 0.05 eV on a centre and 1 point on a share nine times in ten, but another choice of orbitals often changes a share by 10 to 60% of itself, and typically moves a centre by 0.1 eV, or by 0.3 for an early metal's d and 0.7 for a metal's p."}, "notes": ["Our DFT code projects the states on free atoms' orbitals, made orthogonal by Löwdin's method, and our own script averages over energy, so counts and shares are approximate.", "A shell's centre is the mean energy of the middle 80% of its filled states, over all its element's atoms, and its marks are the means around their 10% and 90% points. Its count includes its share of the bonds, so a formally empty shell has one too.", "Energies are from the valence-band top, and states are counted down to −17 eV. A shell may have gaps between its marks, so its centre is a mean and needn't be a level. Weight in a distant band can pull a mark far out, and the centre too.", "The shares of the highest filled and the lowest empty state are means over any states that are degenerate with them. Those within 0.3 eV can differ, since a flatter band nearby can outweigh that state.", "The rest of the states lies in shells that aren't named, such as most elements' outer s, or in no orbital, as between the atoms. Most metals' empty p shells aren't projected on, so their neighbours' counts and shares take in part of that weight.", "The d shells of Pr and Ho are wide enough to take in part of the neighbours' states, so their weight in the filled states can be too high.", "These states are calculated without spin–orbit coupling, which would split Rb 4p and Te 5p.", "The remaining notes are on the crystal's structure and ground state.", "Pr and Ho are calculated as trivalent, with their 4f electrons held in the core, so those moments and levels are left out. Their PAW files are pslibrary's, regenerated with an added f projector that was set by agreement with VASP.", "The ground state leaves out spin–orbit coupling, which may narrow its gap.", "The gap in r²SCAN+rVV10 is typically 20 to 30% too narrow, by our tests."], "structure": {"cell": {"a": 7.935, "b": 13.746, "c": 8.851, "beta": 107.41}, "sites": [["Rb", "2a", 0, 0, 0], ["Rb", "4g", 0, 0.3299, 0], ["Pr", "4h", 0, 0.1662, 0.5], ["Ho", "2d", 0, 0.5, 0.5], ["Te", "4i", 0.2466, 0, 0.7075], ["Te", "8j", 0.23, 0.3385, 0.706]], "relaxed_in": "r²SCAN+rVV10", "starting_structure": "a calculated one from the Alexandria database"}, "values": {"filled_shells": {"Rb 4p": {"electrons_per_atom": 6.0, "centre_eV": -11.05, "lower_mark_eV": -11.2, "upper_mark_eV": -10.6}, "Pr 5d": {"electrons_per_atom": 1.8, "centre_eV": null, "lower_mark_eV": null, "upper_mark_eV": -1.1}, "Ho 5d": {"electrons_per_atom": 1.8, "centre_eV": null, "lower_mark_eV": null, "upper_mark_eV": -1.2}, "Te 5s": {"electrons_per_atom": 1.7, "centre_eV": -9.91, "lower_mark_eV": -10.6, "upper_mark_eV": -9.6}, "Te 5p": {"electrons_per_atom": 4.8, "centre_eV": -1.53, "lower_mark_eV": -2.6, "upper_mark_eV": -0.6}}, "shares_within_0.3_eV_of_the_valence_band_top_percent": {"Te 5p": 94, "Pr 5d": 3, "Ho 5d": 1, "the rest": 2}, "shares_within_0.3_eV_of_the_conduction_band_bottom_percent": {"Pr 5d": 60, "Ho 5d": 18, "Te 5p": 8, "the rest": 14}, "shares_of_the_highest_filled_state_percent": {"Te 5p": 99, "the rest": 1}, "shares_of_the_lowest_empty_state_percent": {"Pr 5d": 59, "Ho 5d": 19, "Te 5p": 6, "the rest": 16}}, "ground_state": {"method": "r²SCAN+rVV10", "program": "our DFT code", "energy_above_hull_meV_per_atom": 4, "magnetic_order_without_4f_moments": "none"}, "notes_on_the_results": {"notes": ["Part of Pr 5d lies far down, among the s bands, which pull its lower mark down to −7.9 eV, and can pull its centre too, which comes out at −2.18 eV, so neither is given as a value.", "Part of Ho 5d lies far down, among the s bands, which pull its lower mark down to −8.6 eV, and can pull its centre too, which comes out at −2.30 eV, so neither is given as a value.", "The highest energy at which Rb 4p holds most of the states is −10.90 eV, and the next band begins 0.30 eV above that."]}, "run_times": {"this_property": ["Our DFT code, r²SCAN+rVV10 single point with density of states (12 atoms, 48 k-points, 567-point k-mesh for the density of states): 1.9 min on 16 vCPUs (Intel Xeon)."]}}